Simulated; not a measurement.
{"formula": "La2Pd3AgGe4", "space_group": "P-4m2", "property": "plasma frequency and Fermi velocity", "method": {"name": "r²SCAN", "program": "The DFT code and BoltzTraP2 26.3.1", "known_error": "In our tests on 28 metals, its plasma frequencies missed the measured ones by 13% in the median and were mostly too high, most of all in the magnets Fe and FeSn, at 1.7 and 2.6 times the measured."}, "notes": ["BoltzTraP2 interpolated the bands from 660 irreducible k-points. The sums over the Fermi surface are at 300 K, without spin–orbit coupling. The plasma frequency is Drude's, unscreened. All electrons are taken to have one mean free path λ, which isn't calculated. Correlations that make electrons heavier are left out."], "values": {"plasma_frequency_eV": 4.74, "rms_fermi_velocity_1e5_m_per_s": 6.28, "resistivity_times_mean_free_path_1e-16_ohm_m2": 14.1, "lowest_plasma_frequency_eV": 3.7, "highest_plasma_frequency_eV": 5.19, "resistivity_times_mean_free_path_along_best_axis_1e-16_ohm_m2": 11.9, "resistivity_times_mean_free_path_along_worst_axis_1e-16_ohm_m2": 22.3}, "structure": {"cell": {"a": 4.395, "c": 10.265}, "sites": [["La", "2g", 0, 0.5, 0.2542], ["Pd", "1a", 0, 0, 0], ["Pd", "2g", 0, 0.5, 0.6205], ["Ag", "1b", 0.5, 0.5, 0], ["Ge", "1c", 0.5, 0.5, 0.5], ["Ge", "1d", 0, 0, 0.5], ["Ge", "2g", 0, 0.5, 0.8628]], "relaxed_in": "r²SCAN", "starting_structure": "a calculated one from the Alexandria database"}, "ground_state": {"method": "r²SCAN", "program": "dft", "energy_above_hull_meV_per_atom": 17, "magnetic_order": "none"}, "notes_on_the_results": {"notes": ["The plasma frequency is 5.19 eV in the ab plane and 3.70 along c, with a root mean square of 4.74. On their own k-mesh, these sums have 0.43 states per eV and atom at the Fermi level.", "The resistivity times λ is 11.9 × 10⁻¹⁶ Ω m² in the ab plane and 22.3 along c, with a harmonic mean of 14.1."]}, "run_times": {"this_property": ["r²SCAN single point with band energies (10 atoms, 256 k-points, bands at 50 k-points): 23 s on 4 vCPUs (AMD EPYC).", "r²SCAN single point with band energies, 6 runs (10 atoms, 256 k-points): from 14 s (bands at 115 k-points) to 34 s (bands at 320 k-points) on 16 vCPUs (AMD EPYC), summing to 2.7 min.", "BoltzTraP2, band interpolation and Boltzmann transport, 4 runs (10 atoms, 6 bands): from 3 s (50 irreducible k-points) to 7 s (660 irreducible k-points) on 4 vCPUs (AMD EPYC), summing to 17 s.", "Together these used 46 vCPU-minutes."]}}